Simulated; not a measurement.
{"material": "amorphous Ho₀.₉Zr₀.₁O₁.₁₃N₀.₂₈ on GaN", "family": "amorphous insulators on GaN and silicon carbide", "design": {"channel": "GaN", "host": "Ho", "guest": "Zr", "share": 0.1, "nitrogen": 0.2}, "what": "one periodic stack of partly crystallised Ho₀.₉Zr₀.₁O₁.₁₃N₀.₂₈ and GaN(0001), with two interfaces", "formula": "Ga120Ho40Zr4H18N134O56", "method": "Quenched from the melt with the learned potential PET-MAD, and partly relaxed in r²SCAN (our DFT code) with the channel's inner planes held. The barriers use this stack's line-up, HSE06 edges for the channel, and dielectric-dependent PBE0 edges for the vibrating glass. The channel is two mirrored halves, whose backs are capped with hydrogen and face each other across a gap.", "check_against_measurements": {"summary": "Barriers for holes were compared with 18 photoemission values from three groups, mostly of simple oxides on GaN. A change of insulator within one group's values was 0.63 eV off, against 1.03 eV for predicting no change, but among the metal oxides alone it was hardly better than predicting no change. Barriers for electrons failed the same check (1.6 eV off, no better than no change), and oxynitrides, the interface's own dipole and the other properties are unchecked.", "properties": {"barrier for holes": {"bar": "missed, with an error in a change of 0.63 eV, where 0.5 was allowed and predicting no change gives 1.03", "least_change_taken_as_resolved": "0.65 eV"}}, "failed": {"barrier for electrons": "an error in a change of 1.63 eV, against a bar of 0.50 and 1.60 for predicting no change"}}, "known_limit": "Against 12 measured cases on GaN and SiC, ten of this method's conduction edges were within about 0.8 eV, as often high as low. MgO's was about 3 eV too low, and that of an oxide of Al and Ti 1.5 eV too high. So a change in the barrier for electrons between insulators was no better than predicting none. Where our DFT code holds a lanthanide's 4f shell in the core, it uses pslibrary's PAW files with an added f projector. That projector was set by agreement with VASP, so a repeat in VASP isn't wholly independent.", "caveats": ["The learned potential treated Ho as Y. DFT has Ho with its 4f shell in the core, so the edges leave out any 4f levels.", "By our own rule, a cell is partly crystallised if its cations' strongest Bragg peak is over half a perfect crystal's. Glassy ones have 0.15 to 0.4 of it, and some lie between.", "The hybrid's gaps of these glasses can miss those of real films by about 2 eV either way. Silica's is 9.9 eV against a measured 8.9 (Afanas'ev and Stesmans, 2000), and MgO's barriers on GaN are 2.3 eV for holes and 0.1 for electrons, against a measured 1.2 and 2.8 (Supardan and colleagues, 2019)."], "quench_ps": 13.8, "partly_crystallised": true, "strongest_bragg_peak_of_the_cations": 0.584, "barriers_ev": {"electrons": 0.625, "holes": 0.253}, "r2scan_gap_at_one_k_point_ev": 2.013, "largest_force_left_ev_angstrom": 0.068, "structure_from_learned_potential": {"lattice_angstrom": [[9.567, 5.524, 0.0], [-9.567, 5.524, 0.0], [0.0, 0.0, 47.43]], "sites_fractional": [["Ga", 0.9953, 0.4961, 0.5923], ["Ga", 0.1813, 0.8297, 0.5888], ["Ga", 0.0093, 0.0018, 0.5926], ["Ga", 0.1618, 0.332, 0.5928], ["Ga", 0.3317, 0.6858, 0.5897], ["Ga", 0.3347, 0.1658, 0.5949], ["Ga", 0.498, 0.5016, 0.5837], ["Ga", 0.6557, 0.8257, 0.5885], ["Ga", 0.4806, 0.9838, 0.592], ["Ga", 0.6717, 0.3396, 0.5929], ["Ga", 0.8345, 0.6741, 0.5906], ["Ga", 0.8212, 0.1546, 0.6003], ["N", 0.1564, 0.6547, 0.5754], ["N", 0.3323, 0.0066, 0.5761], ["N", 0.1716, 0.1718, 0.5787], ["N", 0.3307, 0.5075, 0.5802], ["N", 0.5008, 0.8367, 0.5742], ["N", 0.5, 0.3341, 0.5786], ["N", 0.6663, 0.665, 0.5757], ["N", 0.8329, 0.9958, 0.5808], ["N", 0.6589, 0.1608, 0.5823], ["N", 0.8347, 0.5048, 0.5777], ["N", 0.0101, 0.8354, 0.5785], ["N", 0.989, 0.3238, 0.5805], ["Ga", 0.1644, 0.6647, 0.5354], ["Ga", 0.3338, 0.0016, 0.536], ["Ga", 0.1679, 0.167, 0.5376], ["Ga", 0.3304, 0.5006, 0.5366], ["Ga", 0.5, 0.8343, 0.5348], ["Ga", 0.4999, 0.3305, 0.5366], ["Ga", 0.6684, 0.6679, 0.535], ["Ga", 0.8343, 0.0014, 0.5384], ["Ga", 0.6664, 0.1649, 0.539], ["Ga", 0.8342, 0.5008, 0.5369], ["Ga", 0.002, 0.8344, 0.537], ["Ga", 0.9971, 0.3311, 0.5385], ["N", 0.0, 0.5, 0.5233], ["N", 0.1667, 0.8333, 0.5233], ["N", 0.0, 0.0, 0.5233], ["N", 0.1667, 0.3333, 0.5233], ["N", 0.3333, 0.6667, 0.5233], ["N", 0.3333, 0.1667, 0.5233], ["N", 0.5, 0.5, 0.5233], ["N", 0.6667, 0.8333, 0.5233], ["N", 0.5, 0.0, 0.5233], ["N", 0.6667, 0.3333, 0.5233], ["N", 0.8333, 0.6667, 0.5233], ["N", 0.8333, 0.1667, 0.5233], ["Ga", 0.0, 0.5, 0.482], ["Ga", 0.1667, 0.8333, 0.482], ["Ga", 0.0, 0.0, 0.482], ["Ga", 0.1667, 0.3333, 0.482], ["Ga", 0.3333, 0.6667, 0.482], ["Ga", 0.3333, 0.1667, 0.482], ["Ga", 0.5, 0.5, 0.482], ["Ga", 0.6667, 0.8333, 0.482], ["Ga", 0.5, 0.0, 0.482], ["Ga", 0.6667, 0.3333, 0.482], ["Ga", 0.8333, 0.6667, 0.482], ["Ga", 0.8333, 0.1667, 0.482], ["N", 0.1667, 0.6667, 0.4685], ["N", 0.3333, 1.0, 0.4685], ["N", 0.1667, 0.1667, 0.4685], ["N", 0.3333, 0.5, 0.4685], ["N", 0.5, 0.8333, 0.4685], ["N", 0.5, 0.3333, 0.4685], ["N", 0.6667, 0.6667, 0.4685], ["N", 0.8333, 1.0, 0.4685], ["N", 0.6667, 0.1667, 0.4685], ["N", 0.8333, 0.5, 0.4685], ["N", 0.0, 0.8333, 0.4685], ["N", 1.0, 0.3333, 0.4685], ["Ga", 0.1667, 0.6667, 0.4273], ["Ga", 0.3333, 1.0, 0.4273], ["Ga", 0.1667, 0.1667, 0.4273], ["Ga", 0.3333, 0.5, 0.4273], ["Ga", 0.5, 0.8333, 0.4273], ["Ga", 0.5, 0.3333, 0.4273], ["Ga", 0.6667, 0.6667, 0.4273], ["Ga", 0.8333, 1.0, 0.4273], ["Ga", 0.6667, 0.1667, 0.4273], ["Ga", 0.8333, 0.5, 0.4273], ["Ga", 0.0, 0.8333, 0.4273], ["Ga", 1.0, 0.3333, 0.4273], ["N", 0.0, 0.5, 0.4138], ["N", 0.1667, 0.8333, 0.4138], ["N", 0.0, 0.0, 0.4138], ["N", 0.1667, 0.3333, 0.4138], ["N", 0.3333, 0.6667, 0.4138], ["N", 0.3333, 0.1667, 0.4138], ["N", 0.5, 0.5, 0.4138], ["N", 0.6667, 0.8333, 0.4138], ["N", 0.5, 0.0, 0.4138], ["N", 0.6667, 0.3333, 0.4138], ["N", 0.8333, 0.6667, 0.4138], ["N", 0.8333, 0.1667, 0.4138], ["Ga", 0.0, 0.5, 0.3725], ["Ga", 0.1667, 0.8333, 0.3725], ["Ga", 0.0, 0.0, 0.3725], ["Ga", 0.1667, 0.3333, 0.3725], ["Ga", 0.3333, 0.6667, 0.3725], ["Ga", 0.3333, 0.1667, 0.3725], ["Ga", 0.5, 0.5, 0.3725], ["Ga", 0.6667, 0.8333, 0.3725], ["Ga", 0.5, 0.0, 0.3725], ["Ga", 0.6667, 0.3333, 0.3725], ["Ga", 0.8333, 0.6667, 0.3725], ["Ga", 0.8333, 0.1667, 0.3725], ["N", 0.1667, 0.6667, 0.359], ["N", 0.3333, 1.0, 0.359], ["N", 0.1667, 0.1667, 0.359], ["N", 0.3333, 0.5, 0.359], ["N", 0.5, 0.8333, 0.359], ["N", 0.5, 0.3333, 0.359], ["N", 0.6667, 0.6667, 0.359], ["N", 0.8333, 1.0, 0.359], ["N", 0.6667, 0.1667, 0.359], ["N", 0.8333, 0.5, 0.359], ["N", 0.0, 0.8333, 0.359], ["N", 1.0, 0.3333, 0.359], ["H", 0.3333, 1.0, 0.3375], ["H", 0.1667, 0.1667, 0.3375], ["H", 0.3333, 0.5, 0.3375], ["H", 0.5, 0.8333, 0.3375], ["H", 0.6667, 0.6667, 0.3375], ["H", 0.6667, 0.1667, 0.3375], ["H", 0.8333, 0.5, 0.3375], ["H", 0.0, 0.8333, 0.3375], ["H", 1.0, 0.3333, 0.3375], ["Ga", 0.0154, 0.5072, 0.9986], ["Ga", 0.1892, 0.8432, 0.0004], ["Ga", 0.9922, 0.9936, 0.9958], ["Ga", 0.167, 0.3335, 0.9969], ["Ga", 0.3558, 0.6699, 0.0001], ["Ga", 0.3392, 0.1731, 0.999], ["Ga", 0.5108, 0.5215, 0.0015], ["Ga", 0.6525, 0.8181, 0.0004], ["Ga", 0.4806, 0.9857, 0.0047], ["Ga", 0.6748, 0.3226, 0.0005], ["Ga", 0.833, 0.6612, 0.9955], ["Ga", 0.8153, 0.1736, 0.9973], ["N", 0.1803, 0.6694, 0.0129], ["N", 0.3304, 0.0125, 0.0173], ["N", 0.163, 0.1631, 0.0105], ["N", 0.3303, 0.4931, 0.0147], ["N", 0.5025, 0.8351, 0.017], ["N", 0.5096, 0.3434, 0.0107], ["N", 0.6825, 0.6721, 0.0158], ["N", 0.825, 0.9999, 0.0088], ["N", 0.6503, 0.1526, 0.0171], ["N", 0.8415, 0.4988, 0.0116], ["N", 0.006, 0.8306, 0.0095], ["N", 0.9975, 0.3307, 0.0112], ["Ga", 0.1686, 0.6667, 0.0544], ["Ga", 0.3327, 0.0017, 0.0568], ["Ga", 0.1659, 0.166, 0.0531], ["Ga", 0.332, 0.4986, 0.0551], ["Ga", 0.5005, 0.8331, 0.0567], ["Ga", 0.5012, 0.3344, 0.0538], ["Ga", 0.6692, 0.6674, 0.0557], ["Ga", 0.8319, 0.0003, 0.0528], ["Ga", 0.6654, 0.1652, 0.0565], ["Ga", 0.8349, 0.501, 0.0536], ["Ga", 0.0002, 0.8328, 0.0528], ["Ga", 1.0, 0.333, 0.0534], ["N", 0.0, 0.5, 0.0683], ["N", 0.1667, 0.8333, 0.0683], ["N", 0.0, 0.0, 0.0683], ["N", 0.1667, 0.3333, 0.0683], ["N", 0.3333, 0.6667, 0.0683], ["N", 0.3333, 0.1667, 0.0683], ["N", 0.5, 0.5, 0.0683], ["N", 0.6667, 0.8333, 0.0683], ["N", 0.5, 0.0, 0.0683], ["N", 0.6667, 0.3333, 0.0683], ["N", 0.8333, 0.6667, 0.0683], ["N", 0.8333, 0.1667, 0.0683], ["Ga", 0.0, 0.5, 0.1095], ["Ga", 0.1667, 0.8333, 0.1095], ["Ga", 0.0, 0.0, 0.1095], ["Ga", 0.1667, 0.3333, 0.1095], ["Ga", 0.3333, 0.6667, 0.1095], ["Ga", 0.3333, 0.1667, 0.1095], ["Ga", 0.5, 0.5, 0.1095], ["Ga", 0.6667, 0.8333, 0.1095], ["Ga", 0.5, 0.0, 0.1095], ["Ga", 0.6667, 0.3333, 0.1095], ["Ga", 0.8333, 0.6667, 0.1095], ["Ga", 0.8333, 0.1667, 0.1095], ["N", 0.1667, 0.6667, 0.123], ["N", 0.3333, 1.0, 0.123], ["N", 0.1667, 0.1667, 0.123], ["N", 0.3333, 0.5, 0.123], ["N", 0.5, 0.8333, 0.123], ["N", 0.5, 0.3333, 0.123], ["N", 0.6667, 0.6667, 0.123], ["N", 0.8333, 1.0, 0.123], ["N", 0.6667, 0.1667, 0.123], ["N", 0.8333, 0.5, 0.123], ["N", 0.0, 0.8333, 0.123], ["N", 1.0, 0.3333, 0.123], ["Ga", 0.1667, 0.6667, 0.1643], ["Ga", 0.3333, 1.0, 0.1643], ["Ga", 0.1667, 0.1667, 0.1643], ["Ga", 0.3333, 0.5, 0.1643], ["Ga", 0.5, 0.8333, 0.1643], ["Ga", 0.5, 0.3333, 0.1643], ["Ga", 0.6667, 0.6667, 0.1643], ["Ga", 0.8333, 1.0, 0.1643], ["Ga", 0.6667, 0.1667, 0.1643], ["Ga", 0.8333, 0.5, 0.1643], ["Ga", 0.0, 0.8333, 0.1643], ["Ga", 1.0, 0.3333, 0.1643], ["N", 0.0, 0.5, 0.1778], ["N", 0.1667, 0.8333, 0.1778], ["N", 0.0, 0.0, 0.1778], ["N", 0.1667, 0.3333, 0.1778], ["N", 0.3333, 0.6667, 0.1778], ["N", 0.3333, 0.1667, 0.1778], ["N", 0.5, 0.5, 0.1778], ["N", 0.6667, 0.8333, 0.1778], ["N", 0.5, 0.0, 0.1778], ["N", 0.6667, 0.3333, 0.1778], ["N", 0.8333, 0.6667, 0.1778], ["N", 0.8333, 0.1667, 0.1778], ["Ga", 0.0, 0.5, 0.219], ["Ga", 0.1667, 0.8333, 0.219], ["Ga", 0.0, 0.0, 0.219], ["Ga", 0.1667, 0.3333, 0.219], ["Ga", 0.3333, 0.6667, 0.219], ["Ga", 0.3333, 0.1667, 0.219], ["Ga", 0.5, 0.5, 0.219], ["Ga", 0.6667, 0.8333, 0.219], ["Ga", 0.5, 0.0, 0.219], ["Ga", 0.6667, 0.3333, 0.219], ["Ga", 0.8333, 0.6667, 0.219], ["Ga", 0.8333, 0.1667, 0.219], ["N", 0.1667, 0.6667, 0.2325], ["N", 0.3333, 1.0, 0.2325], ["N", 0.1667, 0.1667, 0.2325], ["N", 0.3333, 0.5, 0.2325], ["N", 0.5, 0.8333, 0.2325], ["N", 0.5, 0.3333, 0.2325], ["N", 0.6667, 0.6667, 0.2325], ["N", 0.8333, 1.0, 0.2325], ["N", 0.6667, 0.1667, 0.2325], ["N", 0.8333, 0.5, 0.2325], ["N", 0.0, 0.8333, 0.2325], ["N", 1.0, 0.3333, 0.2325], ["H", 0.3333, 1.0, 0.254], ["H", 0.1667, 0.1667, 0.254], ["H", 0.3333, 0.5, 0.254], ["H", 0.5, 0.8333, 0.254], ["H", 0.6667, 0.6667, 0.254], ["H", 0.6667, 0.1667, 0.254], ["H", 0.8333, 0.5, 0.254], ["H", 0.0, 0.8333, 0.254], ["H", 1.0, 0.3333, 0.254], ["Ho", 0.4789, 0.7409, 0.757], ["O", 0.9093, 0.4071, 0.8341], ["O", 0.5726, 0.6157, 0.9046], ["O", 0.0033, 0.5094, 0.6317], ["O", 0.7062, 0.9227, 0.9089], ["Ho", 0.2554, 0.9265, 0.6543], ["Ho", 0.5394, 0.3962, 0.8892], ["O", 0.9764, 0.9827, 0.9558], ["O", 0.577, 0.652, 0.7857], ["O", 0.4632, 0.9331, 0.7514], ["O", 0.9457, 0.4887, 0.9021], ["O", 0.0663, 0.7429, 0.6791], ["Ho", 0.7654, 0.3166, 0.8714], ["O", 0.2993, 0.2702, 0.7426], ["O", 0.9947, 0.5025, 0.7208], ["Ho", 0.0882, 0.4178, 0.9253], ["Ho", 0.2754, 0.422, 0.7119], ["O", 0.6203, 0.4043, 0.8029], ["O", 0.2525, 0.5858, 0.7433], ["O", 0.2424, 0.0932, 0.8591], ["O", 0.2985, 0.6144, 0.9188], ["O", 0.598, 0.7813, 0.625], ["Ho", 0.1756, 0.1598, 0.9376], ["Ho", 0.2102, 0.7025, 0.7071], ["N", 0.0184, 0.111, 0.8351], ["Ho", 0.1786, 0.1731, 0.6586], ["O", 0.2605, 0.5629, 0.6803], ["Zr", 0.0512, 0.4804, 0.7614], ["O", 0.4347, 0.9256, 0.9147], ["N", 0.1484, 0.827, 0.9133], ["O", 0.8055, 0.6553, 0.7415], ["Ho", 0.5041, 0.7787, 0.8921], ["Ho", 0.8736, 0.0382, 0.8789], ["Ho", 0.6191, 0.0522, 0.6828], ["O", 0.3783, 0.743, 0.8025], ["Ho", 0.2113, 0.2823, 0.864], ["O", 0.0444, 0.2247, 0.8992], ["Ho", 0.808, 0.8062, 0.7743], ["O", 0.7629, 0.5227, 0.8674], ["N", 0.8809, 0.76, 0.8162], ["Ho", 0.4354, 0.2195, 0.8232], ["N", 0.3271, 0.8243, 0.618], ["Ho", 0.8887, 0.065, 0.7208], ["O", 0.5821, 0.7618, 0.8481], ["O", 0.3705, 0.3257, 0.6857], ["Ho", 0.3191, 0.9633, 0.8791], ["O", 0.7207, 0.5328, 0.6861], ["O", 0.4873, 0.5675, 0.7296], ["Ho", 0.0312, 0.861, 0.7151], ["Ho", 0.5089, 0.4343, 0.7656], ["Ho", 0.6778, 0.7036, 0.7067], ["N", 0.3513, 0.1564, 0.6341], ["Ho", 0.1948, 0.6499, 0.8339], ["O", 0.0627, 0.2426, 0.6932], ["Ho", 0.8814, 0.5951, 0.6526], ["O", 0.8818, 0.9021, 0.6914], ["O", 0.6993, 0.8566, 0.7402], ["N", 0.3543, 0.8932, 0.9709], ["O", 0.7057, 0.4041, 0.6294], ["N", 0.7397, 0.2482, 0.9665], ["Ho", 0.2818, 0.8816, 0.7796], ["O", 0.5333, 0.2047, 0.8634], ["Ho", 0.9082, 0.2161, 0.8162], ["Ho", 0.5348, 0.3355, 0.6577], ["Ho", 0.383, 0.1664, 0.7155], ["O", 0.3319, 0.3186, 0.9071], ["Ho", 0.8209, 0.4572, 0.9429], ["O", 0.6425, 0.3042, 0.9155], ["Ho", 0.6371, 0.1348, 0.7637], ["O", 0.9925, 0.9934, 0.7505], ["O", 0.8308, 0.7211, 0.628], ["O", 0.4435, 0.4126, 0.851], ["Ho", 0.7919, 0.8012, 0.9316], ["O", 0.5677, 0.2177, 0.6883], ["N", 0.7817, 0.6241, 0.9565], ["O", 0.0439, 0.3028, 0.775], ["O", 0.1973, 0.0304, 0.6903], ["O", 0.8398, 0.3953, 0.769], ["N", 0.1925, 0.3491, 0.9568], ["Zr", 0.2579, 0.7686, 0.9381], ["O", 0.7335, 0.0485, 0.7935], ["Ho", 0.1577, 0.1751, 0.7782], ["O", 0.0243, 0.0074, 0.6314], ["Ho", 0.7715, 0.4396, 0.7243], ["O", 0.0536, 0.5474, 0.9582], ["Ho", 0.426, 0.5563, 0.8217], ["O", 0.3448, 0.3519, 0.7981], ["N", 0.5132, 0.6739, 0.9728], ["Ho", 0.7361, 0.6951, 0.8533], ["Zr", 0.0685, 0.9487, 0.8325], ["O", 0.7547, 0.1158, 0.8545], ["N", 0.3898, 0.8861, 0.6808], ["O", 0.6223, 0.838, 0.6795], ["O", 0.1808, 0.8372, 0.7391], ["Ho", 0.4132, 0.5152, 0.9391], ["Ho", 0.8028, 0.9091, 0.6471], ["O", 0.2258, 0.4798, 0.8446], ["Ho", 0.5259, 0.1177, 0.9434], ["N", 0.8965, 0.829, 0.8851], ["Ho", 0.5648, 0.9433, 0.8263], ["O", 0.1134, 0.7827, 0.8542], ["O", 0.3618, 0.1681, 0.9591], ["O", 0.5685, 0.2881, 0.7448], ["O", 0.3842, 0.833, 0.8582], ["N", 0.2046, 0.0201, 0.8], ["N", 0.8126, 0.1325, 0.6416], ["O", 0.4853, 0.0636, 0.8031], ["Ho", 0.4238, 0.7366, 0.6548], ["O", 0.1612, 0.332, 0.6318], ["Ho", 0.0063, 0.3411, 0.6567], ["Ho", 0.8427, 0.5248, 0.8071], ["Zr", 0.9868, 0.7016, 0.8881], ["O", 0.746, 0.1475, 0.7214], ["O", 0.0877, 0.6279, 0.7919]]}, "structure_after_r2scan": {"lattice_angstrom": [[9.567, 5.524, 0.0], [-9.567, 5.524, 0.0], [0.0, 0.0, 47.43]], "sites_fractional": [["Ga", 0.9952, 0.4957, 0.5928], ["Ga", 0.1809, 0.83, 0.5896], ["Ga", 0.0084, 0.0018, 0.593], ["Ga", 0.1613, 0.3311, 0.5933], ["Ga", 0.3312, 0.6855, 0.5903], ["Ga", 0.3339, 0.1648, 0.5953], ["Ga", 0.4986, 0.5021, 0.5845], ["Ga", 0.6549, 0.825, 0.5889], ["Ga", 0.4803, 0.9837, 0.5923], ["Ga", 0.6713, 0.3403, 0.5932], ["Ga", 0.8347, 0.674, 0.5913], ["Ga", 0.8211, 0.154, 0.6006], ["N", 0.1564, 0.6554, 0.5759], ["N", 0.3319, 0.0055, 0.5763], ["N", 0.1708, 0.1713, 0.5789], ["N", 0.3303, 0.5069, 0.5806], ["N", 0.5, 0.8359, 0.5746], ["N", 0.4995, 0.334, 0.5789], ["N", 0.667, 0.6652, 0.5761], ["N", 0.8321, 0.9952, 0.5809], ["N", 0.659, 0.1613, 0.5826], ["N", 0.8351, 0.5052, 0.5781], ["N", 0.0095, 0.8355, 0.5789], ["N", 0.9896, 0.3242, 0.5807], ["Ga", 0.1642, 0.6647, 0.5358], ["Ga", 0.3337, 0.0015, 0.5363], ["Ga", 0.1679, 0.167, 0.5378], ["Ga", 0.3303, 0.5007, 0.5369], ["Ga", 0.5002, 0.8345, 0.5351], ["Ga", 0.4998, 0.3305, 0.5369], ["Ga", 0.6686, 0.6679, 0.5353], ["Ga", 0.8343, 0.0015, 0.5386], ["Ga", 0.6662, 0.1649, 0.5392], ["Ga", 0.8343, 0.501, 0.5372], ["Ga", 0.0021, 0.8344, 0.5374], ["Ga", 0.9971, 0.3312, 0.5387], ["N", 0.0, 0.5, 0.5233], ["N", 0.1667, 0.8333, 0.5233], ["N", 0.0, 0.0, 0.5233], ["N", 0.1667, 0.3333, 0.5233], ["N", 0.3333, 0.6667, 0.5233], ["N", 0.3333, 0.1667, 0.5233], ["N", 0.5, 0.5, 0.5233], ["N", 0.6667, 0.8333, 0.5233], ["N", 0.5, 0.0, 0.5233], ["N", 0.6667, 0.3333, 0.5233], ["N", 0.8333, 0.6667, 0.5233], ["N", 0.8333, 0.1667, 0.5233], ["Ga", 0.0, 0.5, 0.482], ["Ga", 0.1667, 0.8333, 0.482], ["Ga", 0.0, 0.0, 0.482], ["Ga", 0.1667, 0.3333, 0.482], ["Ga", 0.3333, 0.6667, 0.482], ["Ga", 0.3333, 0.1667, 0.482], ["Ga", 0.5, 0.5, 0.482], ["Ga", 0.6667, 0.8333, 0.482], ["Ga", 0.5, 0.0, 0.482], ["Ga", 0.6667, 0.3333, 0.482], ["Ga", 0.8333, 0.6667, 0.482], ["Ga", 0.8333, 0.1667, 0.482], ["N", 0.1667, 0.6667, 0.4685], ["N", 0.3333, 1.0, 0.4685], ["N", 0.1667, 0.1667, 0.4685], ["N", 0.3333, 0.5, 0.4685], ["N", 0.5, 0.8333, 0.4685], ["N", 0.5, 0.3333, 0.4685], ["N", 0.6667, 0.6667, 0.4685], ["N", 0.8333, 1.0, 0.4685], ["N", 0.6667, 0.1667, 0.4685], ["N", 0.8333, 0.5, 0.4685], ["N", 0.0, 0.8333, 0.4685], ["N", 1.0, 0.3333, 0.4685], ["Ga", 0.1667, 0.6667, 0.4273], ["Ga", 0.3333, 1.0, 0.4273], ["Ga", 0.1667, 0.1667, 0.4273], ["Ga", 0.3333, 0.5, 0.4273], ["Ga", 0.5, 0.8333, 0.4273], ["Ga", 0.5, 0.3333, 0.4273], ["Ga", 0.6667, 0.6667, 0.4273], ["Ga", 0.8333, 1.0, 0.4273], ["Ga", 0.6667, 0.1667, 0.4273], ["Ga", 0.8333, 0.5, 0.4273], ["Ga", 0.0, 0.8333, 0.4273], ["Ga", 1.0, 0.3333, 0.4273], ["N", 0.0, 0.5, 0.4138], ["N", 0.1667, 0.8333, 0.4138], ["N", 0.0, 0.0, 0.4138], ["N", 0.1667, 0.3333, 0.4138], ["N", 0.3333, 0.6667, 0.4138], ["N", 0.3333, 0.1667, 0.4138], ["N", 0.5, 0.5, 0.4138], ["N", 0.6667, 0.8333, 0.4138], ["N", 0.5, 0.0, 0.4138], ["N", 0.6667, 0.3333, 0.4138], ["N", 0.8333, 0.6667, 0.4138], ["N", 0.8333, 0.1667, 0.4138], ["Ga", 0.0, 0.5, 0.3725], ["Ga", 0.1667, 0.8333, 0.3725], ["Ga", 0.0, 0.0, 0.3725], ["Ga", 0.1667, 0.3333, 0.3725], ["Ga", 0.3333, 0.6667, 0.3725], ["Ga", 0.3333, 0.1667, 0.3725], ["Ga", 0.5, 0.5, 0.3725], ["Ga", 0.6667, 0.8333, 0.3725], ["Ga", 0.5, 0.0, 0.3725], ["Ga", 0.6667, 0.3333, 0.3725], ["Ga", 0.8333, 0.6667, 0.3725], ["Ga", 0.8333, 0.1667, 0.3725], ["N", 0.1667, 0.6667, 0.359], ["N", 0.3333, 1.0, 0.359], ["N", 0.1667, 0.1667, 0.359], ["N", 0.3333, 0.5, 0.359], ["N", 0.5, 0.8333, 0.359], ["N", 0.5, 0.3333, 0.359], ["N", 0.6667, 0.6667, 0.359], ["N", 0.8333, 1.0, 0.359], ["N", 0.6667, 0.1667, 0.359], ["N", 0.8333, 0.5, 0.359], ["N", 0.0, 0.8333, 0.359], ["N", 1.0, 0.3333, 0.359], ["H", 0.3333, 1.0, 0.3375], ["H", 0.1667, 0.1667, 0.3375], ["H", 0.3333, 0.5, 0.3375], ["H", 0.5, 0.8333, 0.3375], ["H", 0.6667, 0.6667, 0.3375], ["H", 0.6667, 0.1667, 0.3375], ["H", 0.8333, 0.5, 0.3375], ["H", 0.0, 0.8333, 0.3375], ["H", 1.0, 0.3333, 0.3375], ["Ga", 0.0146, 0.5062, 0.9983], ["Ga", 0.1903, 0.8454, 0.9999], ["Ga", 0.9942, 0.9959, 0.9955], ["Ga", 0.1689, 0.3359, 0.9964], ["Ga", 0.356, 0.6687, 0.0002], ["Ga", 0.3395, 0.1742, 0.9988], ["Ga", 0.51, 0.521, 0.0016], ["Ga", 0.6518, 0.8181, 0.9999], ["Ga", 0.4839, 0.9893, 0.0041], ["Ga", 0.6742, 0.3241, 0.0005], ["Ga", 0.8341, 0.6625, 0.9952], ["Ga", 0.8151, 0.1755, 0.9972], ["N", 0.1811, 0.6711, 0.0119], ["N", 0.3319, 0.0135, 0.017], ["N", 0.1641, 0.1649, 0.0103], ["N", 0.3308, 0.4934, 0.015], ["N", 0.5024, 0.8361, 0.0167], ["N", 0.5095, 0.344, 0.0108], ["N", 0.6825, 0.6727, 0.0155], ["N", 0.8254, 0.0006, 0.0083], ["N", 0.6523, 0.1545, 0.0172], ["N", 0.8419, 0.4999, 0.0117], ["N", 0.0073, 0.8328, 0.0094], ["N", 0.9981, 0.3309, 0.0112], ["Ga", 0.1687, 0.667, 0.054], ["Ga", 0.3328, 0.0018, 0.0565], ["Ga", 0.1661, 0.1663, 0.0529], ["Ga", 0.3319, 0.4985, 0.0552], ["Ga", 0.5005, 0.8336, 0.0564], ["Ga", 0.5013, 0.3345, 0.0538], ["Ga", 0.6695, 0.6676, 0.0554], ["Ga", 0.8317, 0.0004, 0.0526], ["Ga", 0.6654, 0.1651, 0.0565], ["Ga", 0.835, 0.5013, 0.0536], ["Ga", 0.0005, 0.833, 0.0526], ["Ga", 0.0001, 0.3329, 0.0533], ["N", 0.0, 0.5, 0.0683], ["N", 0.1667, 0.8333, 0.0683], ["N", 0.0, 0.0, 0.0683], ["N", 0.1667, 0.3333, 0.0683], ["N", 0.3333, 0.6667, 0.0683], ["N", 0.3333, 0.1667, 0.0683], ["N", 0.5, 0.5, 0.0683], ["N", 0.6667, 0.8333, 0.0683], ["N", 0.5, 0.0, 0.0683], ["N", 0.6667, 0.3333, 0.0683], ["N", 0.8333, 0.6667, 0.0683], ["N", 0.8333, 0.1667, 0.0683], ["Ga", 0.0, 0.5, 0.1095], ["Ga", 0.1667, 0.8333, 0.1095], ["Ga", 0.0, 0.0, 0.1095], ["Ga", 0.1667, 0.3333, 0.1095], ["Ga", 0.3333, 0.6667, 0.1095], ["Ga", 0.3333, 0.1667, 0.1095], ["Ga", 0.5, 0.5, 0.1095], ["Ga", 0.6667, 0.8333, 0.1095], ["Ga", 0.5, 0.0, 0.1095], ["Ga", 0.6667, 0.3333, 0.1095], ["Ga", 0.8333, 0.6667, 0.1095], ["Ga", 0.8333, 0.1667, 0.1095], ["N", 0.1667, 0.6667, 0.123], ["N", 0.3333, 1.0, 0.123], ["N", 0.1667, 0.1667, 0.123], ["N", 0.3333, 0.5, 0.123], ["N", 0.5, 0.8333, 0.123], ["N", 0.5, 0.3333, 0.123], ["N", 0.6667, 0.6667, 0.123], ["N", 0.8333, 1.0, 0.123], ["N", 0.6667, 0.1667, 0.123], ["N", 0.8333, 0.5, 0.123], ["N", 0.0, 0.8333, 0.123], ["N", 1.0, 0.3333, 0.123], ["Ga", 0.1667, 0.6667, 0.1643], ["Ga", 0.3333, 1.0, 0.1643], ["Ga", 0.1667, 0.1667, 0.1643], ["Ga", 0.3333, 0.5, 0.1643], ["Ga", 0.5, 0.8333, 0.1643], ["Ga", 0.5, 0.3333, 0.1643], ["Ga", 0.6667, 0.6667, 0.1643], ["Ga", 0.8333, 1.0, 0.1643], ["Ga", 0.6667, 0.1667, 0.1643], ["Ga", 0.8333, 0.5, 0.1643], ["Ga", 0.0, 0.8333, 0.1643], ["Ga", 1.0, 0.3333, 0.1643], ["N", 0.0, 0.5, 0.1778], ["N", 0.1667, 0.8333, 0.1778], ["N", 0.0, 0.0, 0.1778], ["N", 0.1667, 0.3333, 0.1778], ["N", 0.3333, 0.6667, 0.1778], ["N", 0.3333, 0.1667, 0.1778], ["N", 0.5, 0.5, 0.1778], ["N", 0.6667, 0.8333, 0.1778], ["N", 0.5, 0.0, 0.1778], ["N", 0.6667, 0.3333, 0.1778], ["N", 0.8333, 0.6667, 0.1778], ["N", 0.8333, 0.1667, 0.1778], ["Ga", 0.0, 0.5, 0.219], ["Ga", 0.1667, 0.8333, 0.219], ["Ga", 0.0, 0.0, 0.219], ["Ga", 0.1667, 0.3333, 0.219], ["Ga", 0.3333, 0.6667, 0.219], ["Ga", 0.3333, 0.1667, 0.219], ["Ga", 0.5, 0.5, 0.219], ["Ga", 0.6667, 0.8333, 0.219], ["Ga", 0.5, 0.0, 0.219], ["Ga", 0.6667, 0.3333, 0.219], ["Ga", 0.8333, 0.6667, 0.219], ["Ga", 0.8333, 0.1667, 0.219], ["N", 0.1667, 0.6667, 0.2325], ["N", 0.3333, 1.0, 0.2325], ["N", 0.1667, 0.1667, 0.2325], ["N", 0.3333, 0.5, 0.2325], ["N", 0.5, 0.8333, 0.2325], ["N", 0.5, 0.3333, 0.2325], ["N", 0.6667, 0.6667, 0.2325], ["N", 0.8333, 1.0, 0.2325], ["N", 0.6667, 0.1667, 0.2325], ["N", 0.8333, 0.5, 0.2325], ["N", 0.0, 0.8333, 0.2325], ["N", 1.0, 0.3333, 0.2325], ["H", 0.3333, 1.0, 0.254], ["H", 0.1667, 0.1667, 0.254], ["H", 0.3333, 0.5, 0.254], ["H", 0.5, 0.8333, 0.254], ["H", 0.6667, 0.6667, 0.254], ["H", 0.6667, 0.1667, 0.254], ["H", 0.8333, 0.5, 0.254], ["H", 0.0, 0.8333, 0.254], ["H", 1.0, 0.3333, 0.254], ["Ho", 0.4831, 0.7409, 0.7571], ["O", 0.9055, 0.3998, 0.8338], ["O", 0.5795, 0.6172, 0.9037], ["O", 0.9987, 0.5034, 0.6324], ["O", 0.7157, 0.9211, 0.9076], ["Ho", 0.2575, 0.9252, 0.6556], ["Ho", 0.5456, 0.4012, 0.8879], ["O", 0.9826, 0.9887, 0.9554], ["O", 0.582, 0.6513, 0.7851], ["O", 0.4655, 0.9326, 0.7521], ["O", 0.9508, 0.495, 0.9016], ["O", 0.0676, 0.7433, 0.6794], ["Ho", 0.7666, 0.3166, 0.8708], ["O", 0.3022, 0.2737, 0.7428], ["O", 0.9979, 0.5042, 0.7212], ["Ho", 0.0987, 0.429, 0.924], ["Ho", 0.2778, 0.423, 0.7119], ["O", 0.6217, 0.4034, 0.8023], ["O", 0.2568, 0.5886, 0.7434], ["O", 0.2507, 0.0983, 0.8584], ["O", 0.3108, 0.621, 0.9181], ["O", 0.5992, 0.7793, 0.6256], ["Ho", 0.1792, 0.169, 0.9368], ["Ho", 0.2097, 0.6997, 0.7074], ["N", 0.024, 0.1144, 0.8355], ["Ho", 0.1766, 0.1699, 0.6592], ["O", 0.2653, 0.5642, 0.6806], ["Zr", 0.0567, 0.4853, 0.7623], ["O", 0.4522, 0.9373, 0.9138], ["N", 0.166, 0.8347, 0.9124], ["O", 0.8144, 0.6637, 0.7409], ["Ho", 0.5165, 0.7808, 0.8905], ["Ho", 0.8837, 0.0445, 0.8783], ["Ho", 0.6171, 0.0474, 0.6837], ["O", 0.3891, 0.7469, 0.8025], ["Ho", 0.2182, 0.2851, 0.8637], ["O", 0.052, 0.2279, 0.8994], ["Ho", 0.8126, 0.8053, 0.774], ["O", 0.7629, 0.5195, 0.864], ["N", 0.8881, 0.7638, 0.8163], ["Ho", 0.4376, 0.2197, 0.8226], ["N", 0.3282, 0.8248, 0.619], ["Ho", 0.8881, 0.0611, 0.7209], ["O", 0.5906, 0.7619, 0.8476], ["O", 0.3704, 0.3244, 0.6861], ["Ho", 0.3328, 0.9726, 0.8778], ["O", 0.722, 0.5308, 0.687], ["O", 0.4897, 0.5681, 0.7297], ["Ho", 0.0343, 0.862, 0.7152], ["Ho", 0.5089, 0.4334, 0.7656], ["Ho", 0.6797, 0.704, 0.7069], ["N", 0.3485, 0.1541, 0.6346], ["Ho", 0.2128, 0.6607, 0.8336], ["O", 0.0646, 0.2423, 0.6935], ["Ho", 0.8792, 0.5914, 0.6534], ["O", 0.8825, 0.9023, 0.6916], ["O", 0.7019, 0.8546, 0.7403], ["N", 0.365, 0.9084, 0.97], ["O", 0.7025, 0.4061, 0.6297], ["N", 0.7329, 0.2499, 0.9666], ["Ho", 0.2836, 0.8803, 0.7794], ["O", 0.5369, 0.2054, 0.8629], ["Ho", 0.9107, 0.2162, 0.8161], ["Ho", 0.5317, 0.3302, 0.658], ["Ho", 0.3844, 0.1706, 0.7156], ["O", 0.3387, 0.3239, 0.9066], ["Ho", 0.8247, 0.4583, 0.9423], ["O", 0.6478, 0.3111, 0.9144], ["Ho", 0.6361, 0.1348, 0.7636], ["O", 0.9941, 0.9954, 0.7506], ["O", 0.8334, 0.7199, 0.629], ["O", 0.4448, 0.4087, 0.8504], ["Ho", 0.8062, 0.8088, 0.9308], ["O", 0.5548, 0.2033, 0.687], ["N", 0.7913, 0.6296, 0.9558], ["O", 0.0477, 0.3075, 0.7762], ["O", 0.1991, 0.0304, 0.6909], ["O", 0.8467, 0.4083, 0.7696], ["N", 0.1993, 0.3566, 0.9563], ["Zr", 0.2853, 0.7868, 0.9365], ["O", 0.7374, 0.0544, 0.793], ["Ho", 0.1602, 0.1795, 0.7778], ["O", 0.0217, 0.0087, 0.6318], ["Ho", 0.7814, 0.4542, 0.7265], ["O", 0.0443, 0.5291, 0.9582], ["Ho", 0.4359, 0.5571, 0.8218], ["O", 0.3478, 0.3542, 0.7978], ["N", 0.5102, 0.6725, 0.9728], ["Ho", 0.7489, 0.7016, 0.8537], ["Zr", 0.0767, 0.9535, 0.8314], ["O", 0.7595, 0.1148, 0.8543], ["N", 0.3893, 0.8818, 0.6815], ["O", 0.6226, 0.8361, 0.6799], ["O", 0.1806, 0.8336, 0.7393], ["Ho", 0.4204, 0.5191, 0.9381], ["Ho", 0.8023, 0.9061, 0.6477], ["O", 0.2391, 0.4894, 0.8452], ["Ho", 0.5271, 0.1289, 0.9429], ["N", 0.9078, 0.8321, 0.8858], ["Ho", 0.5719, 0.9461, 0.8256], ["O", 0.1274, 0.7913, 0.8537], ["O", 0.3633, 0.1762, 0.9589], ["O", 0.5738, 0.2925, 0.744], ["O", 0.3965, 0.8396, 0.8579], ["N", 0.211, 0.0264, 0.799], ["N", 0.8127, 0.13, 0.642], ["O", 0.4879, 0.0632, 0.8032], ["Ho", 0.4247, 0.7373, 0.6555], ["O", 0.1579, 0.3275, 0.6324], ["Ho", 0.0044, 0.336, 0.6572], ["Ho", 0.8433, 0.5242, 0.8089], ["Zr", 0.0038, 0.7108, 0.888], ["O", 0.7415, 0.1387, 0.722], ["O", 0.099, 0.6336, 0.7929]]}, "definitions": "The barrier for holes is the channel's valence edge less the insulator's, and that for electrons is the insulator's conduction edge less the channel's. By our own rule, the glass's valence edge passes over one filled level for every 20 anions, which in oxides usually puts it 0.2 to 0.7 eV under the highest, and with nitrogen can put it further. Its conduction edge passes over up to as many empty levels that are spread over fewer than ten atoms.", "run_times": ["r²SCAN and HSE06 on the channel's crystal in our DFT code (4 atoms): 11 s on 16 vCPUs (Intel Xeon).", "melt, quench and vibrations of the glass with PET-MAD, 6 runs (99 atoms): 1,332 to 1,578 s each on 4 vCPUs (AMD EPYC).", "r²SCAN relaxation of the glass in our DFT code, 6 runs (99 atoms): 191 to 826 s each on 16 vCPUs (Intel Xeon).", "levels of the glass in our DFT code, once with HSE06 and twice with dielectric-dependent PBE0, 6 runs (99 atoms): 366 to 598 s each on 16 vCPUs (Intel Xeon).", "melt and quench of the insulator on the channel with PET-MAD, 10 runs (282 atoms): 505 to 1,393 s each on 16 vCPUs (AMD EPYC, Intel Xeon).", "r²SCAN relaxation of the stack in our DFT code, 10 runs (372 atoms): 559 to 1,793 s each on 16 vCPUs (Intel Xeon)."]}